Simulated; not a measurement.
{"formula": "Mn4Co5Zn", "space_group": "P4/mmm", "property": "relaxed structure and formation energy", "method": {"name": "r²SCAN", "program": "dft", "known_error": "On magnetic metals in our tests, it missed measured formation enthalpies by 0.08 eV per atom and volumes by 2% on average. Its competing phases and elements may have used any of our builds. Put on one zero, their energies agreed within 0.13 meV per atom in nine of ten, but about one magnetic run in fifty ended in another state."}, "notes": ["A learned potential took the relaxation's first steps, and DFT finished it. No distortion of lower symmetry was looked for, except any that an order of spins or orbitals brings, so the crystal may be unstable against one.", "The hull is built from a list of measured and predicted phases of these elements, in the same method. Most of those were relaxed by a learned potential and then loosely by DFT, which in a few left the potential's cell as it was.", "In our tests the cohesive energies of 22 transition metals missed by 0.4 eV per atom on average, and a compound carries its elements' errors in proportion.", "The states at the Fermi level are averaged over about 0.1 eV.", "A label such as Mn1 counts that element's sites, in the structure's order.", "The formation energy is relative to antiferromagnetic δ-Mn (lower in r²SCAN than its usual form), ferromagnetic fcc Co (lower in r²SCAN than its usual form) and hcp Zn.", "Our list of phases has no other structure of this formula, so none was compared.", "r²SCAN puts the magnetic metals Cr, Fe and Co too low in energy beside many of their compounds, so one that has been made can seem unstable, most of all where that element is among its competing phases. In our tests, the formation energies of CoSb, Co₂P, Zr₂Co, HfCo₂, FeGe, FeSi and Cr₃Si lay about 0.1 to 0.2 eV per atom above measured ones, but those of Pt's alloys with Cr or Fe (CrPt₃, FePt, FePt₃ and Fe₃Pt) lay about as far below.", "r²SCAN can give a metal moments that are too large, or that the real one lacks, and can choose the wrong order.", "r²SCAN's large moments on Mn made several metals' volumes over 5% too large in our tests."], "caution": "Some of these results are doubtful; see the notes after them.", "values": {"formation_energy_eV_per_atom": -0.069, "energy_above_hull_meV_per_atom": 97, "cohesive_energy_eV_per_atom": 3.87, "band_gap_eV": 0.0, "states_at_fermi_level_per_eV_per_atom": 0.76, "unenhanced_sommerfeld_coefficient_mJ_per_K2_per_mol_of_atoms": 1.8, "density_g_per_cm3": 8.37, "volume_Å3_per_atom": 11.5, "magnetic_order": "antiferromagnetic", "kind_of_order_is_decided_in_this_method": false, "net_moment_μB_per_formula_unit": 0.0, "dimensions_of_bonding": 3, "is_polar": false, "nearest_neighbours_Å": {"Mn–Co": 2.44, "Co–Zn": 2.48}, "neighbours": {"Mn1": "8 Co at 2.46 Å and 6 Mn (2 at 2.82 and 4 at 2.86 Å)", "Mn2": "8 Co (4 at 2.44 and 4 at 2.47 Å), 1 Zn at 2.81 Å and 5 Mn (1 at 2.82 and 4 at 2.86 Å)", "Co1": "8 Mn at 2.46 Å and 6 Co (2 at 2.81 and 4 at 2.86 Å)", "Co2": "8 Mn (4 at 2.46 and 4 at 2.47 Å) and 6 Co (1 at 2.78, 1 at 2.81 and 4 at 2.86 Å)", "Co3": "4 Mn at 2.44 Å, 4 Zn at 2.48 Å and 6 Co (1 at 2.78, 4 at 2.86 and 1 at 2.88 Å)", "Zn": "8 Co at 2.48 Å, 2 Mn at 2.81 Å and 4 Zn at 2.86 Å"}, "lowest_mixture_of_other_formulas": [{"formula": "MnCo2", "space_group": "Cmmm", "share_of_atoms": 0.55, "formation_energy_eV_per_atom": -0.151, "structure_is_from": "our own calculations"}, {"formula": "Mn2Co", "space_group": "I4/mmm", "share_of_atoms": 0.25, "formation_energy_eV_per_atom": -0.227, "structure_is_from": "our own calculations"}, {"formula": "MnCoZn2", "space_group": "I4/mmm", "share_of_atoms": 0.2, "formation_energy_eV_per_atom": -0.135, "structure_is_from": "Alexandria"}], "energy_above_that_mixture_meV_per_atom": 97}, "structure": {"cell": {"a": 2.859, "c": 14.074}, "sites": [["Mn", "2g", 0, 0, 0.1002], ["Mn", "2g", 0, 0, 0.3006], ["Co", "1c", 0.5, 0.5, 0], ["Co", "2h", 0.5, 0.5, 0.1999], ["Co", "2h", 0.5, 0.5, 0.3978], ["Zn", "1b", 0, 0, 0.5]], "relaxed_in": "r²SCAN", "before_relaxation": {"source": "a calculated one from the Alexandria database", "space_group": "P4/mmm", "cell": {"a": 2.853, "c": 14.244}, "sites": [["Mn", "2g", 0, 0, 0.1], ["Mn", "2g", 0, 0, 0.3006], ["Co", "1c", 0.5, 0.5, 0], ["Co", "2h", 0.5, 0.5, 0.2001], ["Co", "2h", 0.5, 0.5, 0.3927], ["Zn", "1b", 0, 0, 0.5]]}}, "notes_on_the_results": {"notes": ["The relaxed crystal is itself among the listed phases, one from Alexandria.", "The magnetic order is undecided, since the lowest states are too close to rank with confidence."]}, "run_times": {"relaxation_and_ground_state": ["The learned potential PET-OMat, first guess at the structure, which DFT may not use (10 atoms): 7 s on 4 vCPUs (Intel Xeon).", "r²SCAN single point, 26 runs (spin-polarised): from 8 s (10 atoms, 72 k-points) to 2.2 min (20 atoms, 200 k-points, light settings) on 4 vCPUs, summing to 19 min.", "r²SCAN single point (20 atoms, 196 k-points, spin-polarised, light settings): 9 s on 16 vCPUs (Intel Xeon 6975P-C).", "r²SCAN relaxation, 4 runs (spin-polarised): from 53 s (20 atoms, 192 k-points, 4 steps) to 2.1 min (20 atoms, 243 k-points, 12 steps) on 4 vCPUs, summing to 5.2 min.", "r²SCAN single point, with its SCF unconverged, 6 runs (spin-polarised, light settings): from 2.2 min to 4.9 min (both of those: 10 atoms, 392 k-points) on 4 vCPUs, summing to 22 min.", "r²SCAN single point, 5 runs (spin-polarised, light settings): from 24 s (10 atoms, 392 k-points) to 1.9 min (20 atoms, 196 k-points) on one H100 GPU, summing to 4.1 min.", "r²SCAN single point, 10 runs (spin-polarised, light settings): from 44 s to 3.6 min (both of those: 10 atoms, 392 k-points) on 4 vCPUs, summing to 17 min.", "r²SCAN single point, 5 runs (spin-polarised, light settings): from 81 s (10 atoms, 392 k-points) to 3.2 min (20 atoms, 196 k-points) on 16 vCPUs (AMD EPYC), summing to 13 min.", "r²SCAN single point with band energies (20 atoms, 392 k-points, bands at 126 k-points, spin-polarised): 3.3 min on 4 vCPUs (AMD EPYC 7R13).", "Together these used 8.0 vCPU-hours and 4.1 min of an H100."]}}